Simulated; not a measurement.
{"material": "amorphous Ta₂O₅", "defect": "Au in place of Ta", "method": "These results are calculated by density functional theory, in the hybrid HSE06 unless a key names another functional. The film is modelled by 6 periodic cells, with no surface, which were chosen from 8 for a low energy and a wide gap. First the learned potential PET-MAD-S 1.6 quenched them from the melt at about 70 K/ps, with springs to keep hot anions from pairing. r²SCAN then aged each by keeping whichever of over 100 local disturbances lowered it, and r²SCAN+rVV10 relaxed it to zero stress. Plain r²SCAN then relaxed its atoms once more. Each site is a random Ta atom of a cell. The film only relaxes about the defect, and isn't melted or annealed with it, so an impurity that was there during growth may be bonded otherwise. Our plane-wave PAW DFT code relaxed each charge at fixed volume and spin, first in r²SCAN (500 eV) from distorted starts and from the neighbouring charges' structures, and then in HSE06 (450 eV) from the best of those, at Γ. Spin–orbit coupling and zero-point motion are left out. Charged cells have Kumagai and Oba's correction, and vertical levels that of Gake et al., both in our own code, with the film's dielectric constants from perturbation theory in r²SCAN, at Γ in one to three of its cells.", "known_error": "In our tests, mostly on vacancies, H and main-group guests in oxides and nitrides, a site's thermodynamic level in HSE06 moved by 0.05 eV in VASP at the same structures (root mean square), by 0.2 in a cell four times as large, and by 0.2 with 60% more starts, which moved a mean of six sites by 0.1. Most hardly moved, and a few by 1 eV or more. Those starts moved HSE06's vertical levels by 0.4 eV, and formation energies in both HSE06 and r²SCAN by 0.2, apart from two sites in Si₃N₄. Where we compared them, HSE06's gaps of such cells lay from about 1.5 eV under measured ones (SiO₂ and AlN) to about 1 over (Nb₂O₅), so whether a level near an edge is in a real film's gap isn't settled.", "check_against_measurements": "In HSE06, eleven vertical levels in amorphous oxides were 0.9 eV from measured absorption, photoemission and detrapping energies (root mean square), which misses our bar of 0.6, though an absorption also has the attraction that these leave out. The error in a change was 1.2 eV, against 2.1 for predicting none. HSE06's thermodynamic levels in two silicate glasses failed against redox potentials in melts: under 80% of pairs were in order, and changes were worse than predicting none. A melt compensates each charge and these cells don't, and the errors follow the defect's charge, by about 1 eV for each unit.", "definitions": "A level is the Fermi level at which two relaxed charges are equal in energy, whatever barrier lies between them. A vertical level keeps the atoms of its first charge, and has no attraction between electron and hole. Each method's edges are its own highest filled and lowest empty levels of the same cell with nothing added. They can be tail states, and they and the film's own traps can lie on the miscoordinated atoms that a fast quench leaves. U is the level at which a charge gains an electron less that at which it loses one. It is given only at sites where every carrier is on or beside the defect, and the spin on the Au changes in both steps with no bond between anions made or broken, so its mean needn't be the difference of the mean levels. A carrier counts as spread if under about half of it lies in a sphere of 15 atoms' volume. So small a cell can't hold a shallow, hydrogen-like state. A state with no unpaired electron is spin-restricted. Each method has its own state of each charge, which is the lowest that it found, except that one with a spread carrier has to be 0.7 eV lower to count, and one with a carrier trapped elsewhere 0.5 eV. Charges that weren't tried can be lower, as the film itself can trap further carriers. A bond is any contact within 0.45 Å of the covalent radii's sum that no third atom bridges at over 80°. Formation energies have the Fermi level at the method's own valence edge, and exchange atoms with fcc Au and bcc Ta. They leave out what the glass itself gained, where undoing the defect shows a gain. If the Au held all the change, its formal valence would be the charge plus 5. An atom's spin or share is that in its Voronoi cell.", "charges_tried": ["0", "−1", "−2", "−3", "−4"], "site": "6 of 6", "place_angstrom": [5.55, 5.86, 4.2], "bonds_of_the_Ta_that_was_there_in_r2scan": "O at 1.93, O at 1.96, O at 1.98, O at 1.99, O at 2.01, O at 2.05 Å", "the_host_cells_atoms_by_number_of_bonds_in_r2scan": {"O": {"2": 54, "3": 21}, "Ta": {"4": 1, "5": 9, "6": 18, "7": 2}}, "structure_before_relaxing_made_from_the_r2scan_host": {"lattice_angstrom": [[11.771, -0.259, -0.158], [-0.258, 11.714, 0.072], [-0.147, 0.063, 10.835]], "positions_angstrom": {"O1": [6.88, 5.65, 2.78], "O2": [3.8, 0.93, 8.19], "O3": [10.75, 1.14, 3.87], "O4": [6.19, 8.53, 7.12], "O5": [8.62, 11.17, 3.33], "O6": [0.07, 5.25, 7.31], "O7": [11.25, 5.93, 4.68], "O8": [5.7, 2.17, 9.89], "O9": [7.59, 6.25, 7.73], "O10": [4.79, 5.9, 7.98], "O11": [0.36, 3.97, 9.86], "O12": [8.88, 4.71, 0.42], "O13": [8.34, 9.63, 6.53], "O14": [4.68, 4.22, 3.54], "O15": [10.03, 8.7, 3.91], "O16": [6.92, 3.32, 1.42], "O17": [3.72, 3.0, 0.75], "O18": [0.02, 7.33, 10.18], "O19": [7.99, 8.76, 2.0], "O20": [2.47, 4.02, 6.28], "O21": [2.38, 10.32, 9.46], "O22": [5.54, 10.63, 3.24], "O23": [1.29, 1.76, 7.26], "O24": [2.24, 11.01, 6.67], "O25": [1.93, 5.25, 3.95], "O26": [4.18, 1.75, 5.39], "O27": [5.2, 10.63, 8.81], "O28": [0.22, 9.36, 5.98], "O29": [8.71, 3.28, 3.51], "O30": [5.91, 9.42, 0.52], "O31": [2.63, 3.12, 8.89], "O32": [11.24, 0.87, 9.79], "O33": [4.19, 6.58, 5.5], "O34": [7.0, 7.18, 4.82], "O35": [10.67, 11.43, 1.7], "O36": [6.95, 1.12, 4.34], "O37": [3.32, 9.97, 1.47], "O38": [2.08, 2.46, 3.25], "O39": [4.24, 0.28, 0.14], "O40": [1.94, 1.11, 10.06], "O41": [7.75, 3.27, 7.35], "O42": [1.88, 0.48, 1.67], "O43": [-0.07, 3.37, 5.35], "O44": [5.27, 11.01, 6.23], "O45": [9.28, 1.61, 5.73], "O46": [8.77, 1.92, 9.84], "O47": [9.37, 9.86, 0.3], "O48": [9.12, 7.62, 10.1], "O49": [10.74, 8.2, 1.55], "O50": [4.25, 6.86, 3.08], "O51": [7.81, 0.35, 7.66], "O52": [9.7, 5.87, 2.59], "O53": [6.9, 6.97, 10.6], "O54": [10.74, 9.3, 8.57], "O55": [1.86, 6.74, 6.01], "O56": [1.03, 7.52, 3.08], "O57": [8.87, 1.57, 1.63], "O58": [0.51, 10.06, 0.28], "O59": [6.21, 4.84, 5.71], "O60": [0.43, 10.75, 3.52], "O61": [9.99, 5.4, 8.98], "O62": [2.64, 8.86, 4.65], "O63": [4.86, 3.24, 7.58], "O64": [4.79, 1.31, 2.74], "O65": [1.16, 0.84, 4.98], "O66": [9.68, 7.58, 6.49], "O67": [11.65, 2.16, 1.5], "O68": [6.76, 0.35, 0.83], "O69": [10.55, 11.29, 6.5], "O70": [6.91, 4.48, 9.39], "O71": [3.49, 8.67, 7.61], "O72": [2.02, 6.32, 8.67], "O73": [3.15, 11.3, 4.21], "O74": [10.78, 2.15, 7.67], "O75": [7.52, 9.66, 9.23], "Ta76": [7.51, 8.73, 10.9], "Ta77": [8.28, 4.61, 2.24], "Ta78": [7.33, 2.0, 0.21], "Ta79": [9.51, 9.79, 2.37], "Ta80": [8.82, 1.89, 7.7], "Ta81": [6.67, 10.31, 7.66], "Ta82": [0.74, 2.27, 9.05], "Ta83": [7.74, 7.66, 6.42], "Ta84": [3.79, 2.84, 2.63], "Ta85": [1.61, 10.39, 4.97], "Ta86": [8.26, 5.8, 9.72], "Ta87": [5.14, 0.19, 4.53], "Ta88": [2.67, 7.04, 4.08], "Ta89": [10.46, 1.18, 0.57], "Ta90": [0.7, 1.01, 3.05], "Ta91": [11.39, 1.3, 5.82], "Ta92": [3.27, 2.45, 6.86], "Ta93": [0.82, 4.99, 5.5], "Ta94": [3.26, 6.86, 7.36], "Ta95": [0.15, 5.69, 9.08], "Ta96": [8.71, 1.35, 3.82], "Ta97": [3.45, 10.6, 8.03], "Ta98": [10.39, 9.36, 6.75], "Ta99": [3.81, 2.0, 9.96], "Ta100": [5.1, 10.8, 1.44], "Ta101": [10.8, 8.6, 10.43], "Ta102": [10.94, 7.14, 3.25], "Ta103": [6.14, 4.61, 7.6], "Ta104": [2.13, 10.98, 0.42], "Au105": [5.55, 5.86, 4.2]}}, "gap_in_hse06_ev": 4.88, "gap_in_r2scan_ev": 3.79, "levels": [{"charges": "0/−1", "above_valence_edge_in_hse06_ev": 2.63, "below_conduction_edge_in_hse06_ev": 2.25, "above_valence_edge_in_r2scan_ev": 1.59, "notes_on_hse06": ["Here a carrier lies mainly on the film's atoms beyond the defect's first neighbours at charge 0, in a trap that the film has anyway or that the defect made."]}, {"charges": "−1/−2", "above_valence_edge_in_hse06_ev": 1.41, "below_conduction_edge_in_hse06_ev": 3.47, "above_valence_edge_in_r2scan_ev": 0.79, "notes_on_hse06": ["Here the spin changes on the atoms beside the Au, and hardly on the Au itself."]}, {"charges": "−2/−3", "above_valence_edge_in_hse06_ev": 3.01, "below_conduction_edge_in_hse06_ev": 1.87, "above_valence_edge_in_r2scan_ev": 2.39}, {"charges": "−3/−4", "above_valence_edge_in_hse06_ev": 2.73, "below_conduction_edge_in_hse06_ev": 2.15, "above_valence_edge_in_r2scan_ev": 1.98}, {"charges": "0/−2", "above_valence_edge_in_hse06_ev": 2.02, "below_conduction_edge_in_hse06_ev": 2.86, "above_valence_edge_in_r2scan_ev": 1.19, "notes_on_hse06": ["Here a carrier lies mainly on the film's atoms beyond the defect's first neighbours at charge 0, in a trap that the film has anyway or that the defect made."]}, {"charges": "−2/−4", "above_valence_edge_in_hse06_ev": 2.87, "below_conduction_edge_in_hse06_ev": 2.01, "above_valence_edge_in_r2scan_ev": 2.18}], "vertical_levels": [{"from_charge": "−1", "to_charge": "−2", "above_valence_edge_in_hse06_ev": 3.22, "below_conduction_edge_in_hse06_ev": 1.66}, {"from_charge": "−2", "to_charge": "−3", "above_valence_edge_in_hse06_ev": 4.81, "below_conduction_edge_in_hse06_ev": 0.07}, {"from_charge": "−3", "to_charge": "−2", "above_valence_edge_in_hse06_ev": 0.81, "below_conduction_edge_in_hse06_ev": 4.06}, {"from_charge": "−3", "to_charge": "−4", "above_valence_edge_in_hse06_ev": 4.05, "below_conduction_edge_in_hse06_ev": 0.83}, {"from_charge": "−4", "to_charge": "−3", "above_valence_edge_in_hse06_ev": 1.43, "below_conduction_edge_in_hse06_ev": 3.45}], "u_by_charge_in_hse06_ev": {"−3": -0.28}, "states_in_hse06": [{"charge": "0", "unpaired_electrons": 0, "carriers": "some trapped elsewhere in the film", "lowest_of_the_charges_tried_at_fermi_levels": "below 2.02 eV", "formation_energy_in_r2scan_ev": 11.79, "bonds_of_the_added_Au": "O at 1.92, O at 1.92, O at 1.96, O at 2.03 Å", "new_bonds_between_anions": ["O25–O56 at 1.45 Å"], "trapped_pairs": [{"what": "two holes, in a new bond", "mainly_on": [{"atom": "O25", "from_the_added_atom_angstrom": 4.0, "bonds": "O at 1.45, Ta at 2.03, Ta at 2.13 Å"}, {"atom": "O56", "from_the_added_atom_angstrom": 4.4, "bonds": "O at 1.45, Ta at 1.96 Å"}]}], "other_minima": [{"uncorrected_energy_over_this_in_hse06_ev": 1.07, "unpaired_electrons": 0, "carriers": "on or beside the defect"}, {"uncorrected_energy_over_this_in_hse06_ev": 1.17, "unpaired_electrons": 0, "carriers": "on or beside the defect"}], "unpaired_electrons_tried_in_either_method": [0, 2, 4], "starts": {"HSE06": 5, "r²SCAN": 32}, "largest_force_ev_per_angstrom": 0.042, "relaxed_positions_of_atoms_that_moved_over_0.15_angstrom": {"O1": [6.78, 5.66, 3.12], "O2": [3.86, 1.0, 8.0], "O4": [6.5, 8.43, 6.94], "O6": [-0.11, 5.42, 7.31], "O7": [11.23, 6.06, 4.45], "O8": [5.63, 2.34, 9.69], "O9": [7.82, 6.23, 8.13], "O11": [0.51, 3.95, 9.76], "O12": [8.56, 4.21, 0.48], "O13": [8.63, 9.48, 6.71], "O14": [4.43, 3.94, 3.41], "O15": [10.11, 8.95, 4.12], "O16": [6.49, 3.36, 1.51], "O17": [3.64, 3.04, 0.6], "O18": [0.11, 7.19, 10.34], "O19": [8.45, 8.48, 2.27], "O20": [2.3, 4.05, 6.04], "O21": [2.46, 10.48, 9.35], "O23": [1.25, 1.81, 7.12], "O24": [2.26, 10.83, 6.55], "O25": [1.78, 5.28, 3.81], "O26": [4.03, 1.65, 5.29], "O27": [5.28, 10.44, 8.77], "O28": [0.26, 9.42, 6.13], "O29": [8.4, 3.27, 3.75], "O30": [6.36, 9.7, 0.79], "O31": [2.7, 3.14, 8.66], "O32": [11.19, 1.06, 9.82], "O33": [4.13, 6.88, 5.61], "O34": [8.58, 7.05, 4.78], "O35": [10.59, 11.71, 1.54], "O36": [6.89, 0.99, 4.38], "O37": [3.58, 10.07, 1.31], "O39": [4.28, 0.39, 0.03], "O43": [-0.22, 3.46, 5.44], "O44": [5.04, 10.93, 6.24], "O47": [9.6, 9.7, 0.52], "O48": [9.28, 7.45, 10.42], "O49": [10.96, 8.01, 1.89], "O50": [4.29, 7.01, 3.19], "O51": [7.88, 0.18, 7.75], "O52": [9.35, 5.72, 2.39], "O53": [7.05, 6.87, 11.02], "O54": [10.92, 9.31, 8.93], "O56": [1.5, 6.27, 2.79], "O57": [8.79, 1.81, 1.67], "O58": [0.8, 9.8, 0.5], "O59": [6.76, 5.76, 6.04], "O60": [0.02, 10.82, 3.39], "O61": [10.04, 5.2, 9.34], "O62": [1.92, 8.76, 4.08], "O63": [4.92, 3.53, 7.09], "O64": [4.74, 1.07, 2.63], "O65": [1.05, 0.74, 4.86], "O66": [9.97, 7.51, 7.08], "O67": [11.6, 2.39, 1.5], "O68": [6.75, 0.72, 0.69], "O69": [10.66, 11.33, 6.69], "O73": [3.05, 11.06, 4.18], "O75": [7.66, 9.37, 9.38], "Ta76": [7.72, 8.61, 11.29], "Ta77": [7.89, 4.46, 2.41], "Ta78": [7.23, 2.44, 0.08], "Ta79": [9.9, 9.99, 2.55], "Ta81": [6.88, 10.06, 7.9], "Ta83": [8.14, 7.44, 6.56], "Ta84": [3.71, 2.67, 2.49], "Ta85": [1.38, 10.43, 4.87], "Ta86": [8.34, 5.73, 9.98], "Ta87": [5.04, 0.07, 4.52], "Ta89": [10.34, 1.51, 0.53], "Ta90": [0.6, 1.16, 2.88], "Ta92": [3.29, 2.6, 6.71], "Ta93": [0.61, 5.09, 5.59], "Ta97": [3.57, 10.73, 7.86], "Ta98": [10.56, 9.39, 7.11], "Ta100": [5.26, 11.08, 1.46], "Ta101": [10.97, 8.47, 10.77], "Ta102": [10.02, 7.11, 3.46], "Ta103": [6.25, 4.77, 7.64], "Ta104": [2.27, 10.98, 0.33], "Au105": [5.58, 6.29, 4.48]}}, {"charge": "−1", "unpaired_electrons": 1, "carriers": "on or beside the defect", "formation_energy_in_r2scan_ev": 13.38, "correction_included_in_hse06_ev": 0.09, "bonds_of_the_added_Au": "O at 1.90, O at 1.92, O at 1.94, O at 2.03 Å", "atoms_with_most_spin": [{"atom": "O33", "spin": 0.76, "from_the_added_atom_angstrom": 1.9, "bonds": "Au at 1.90, Ta at 2.13 Å"}, {"atom": "O55", "spin": 0.14, "from_the_added_atom_angstrom": 3.7, "bonds": "Ta at 1.89, Ta at 2.01 Å"}], "other_minima": [{"uncorrected_energy_over_this_in_hse06_ev": 0.32, "unpaired_electrons": 1}, {"uncorrected_energy_over_this_in_hse06_ev": 0.71, "unpaired_electrons": 1}], "unpaired_electrons_tried_in_either_method": [1, 3], "starts": {"HSE06": 3, "r²SCAN": 15}, "largest_force_ev_per_angstrom": 0.037, "relaxed_positions_of_atoms_that_moved_over_0.15_angstrom": {"O1": [6.63, 5.58, 3.27], "O2": [3.85, 0.96, 8.03], "O3": [10.7, 1.32, 3.84], "O4": [6.47, 8.44, 6.99], "O6": [0.01, 5.53, 7.25], "O7": [11.24, 6.17, 4.48], "O8": [5.62, 2.35, 9.72], "O9": [7.8, 6.22, 8.17], "O10": [4.83, 5.87, 8.19], "O11": [0.49, 3.96, 9.7], "O12": [8.55, 4.24, 0.55], "O13": [8.57, 9.53, 6.7], "O14": [4.37, 3.93, 3.41], "O15": [10.05, 8.98, 4.13], "O16": [6.46, 3.39, 1.51], "O17": [3.62, 3.02, 0.63], "O19": [8.38, 8.56, 2.27], "O20": [2.4, 3.96, 5.99], "O21": [2.37, 10.52, 9.36], "O24": [2.31, 10.71, 6.53], "O25": [1.71, 5.51, 3.77], "O26": [4.05, 1.57, 5.29], "O28": [0.19, 9.47, 6.17], "O29": [8.36, 3.28, 3.74], "O30": [6.32, 9.71, 0.75], "O31": [2.72, 3.13, 8.66], "O32": [11.17, 1.07, 9.79], "O33": [4.32, 7.25, 5.81], "O34": [8.54, 7.06, 4.86], "O35": [10.6, 11.71, 1.55], "O36": [6.89, 0.97, 4.39], "O37": [3.56, 10.09, 1.34], "O38": [1.92, 2.48, 3.22], "O43": [-0.06, 3.52, 5.43], "O44": [5.12, 10.89, 6.26], "O46": [8.74, 2.06, 9.78], "O47": [9.55, 9.73, 0.51], "O48": [9.24, 7.47, 10.44], "O49": [10.89, 8.02, 1.9], "O50": [4.37, 7.06, 3.14], "O51": [7.88, 0.21, 7.75], "O52": [9.24, 5.78, 2.47], "O53": [7.03, 6.87, 11.05], "O54": [10.83, 9.45, 8.96], "O55": [2.13, 6.54, 6.21], "O56": [2.08, 7.23, 1.46], "O57": [8.79, 1.81, 1.65], "O58": [0.74, 9.88, 0.53], "O59": [6.67, 5.78, 6.1], "O60": [0.01, 10.81, 3.39], "O61": [10.03, 5.18, 9.36], "O62": [1.75, 8.66, 4.05], "O63": [4.97, 3.47, 7.09], "O64": [4.72, 1.03, 2.66], "O65": [1.03, 0.71, 4.87], "O66": [9.93, 7.59, 7.17], "O67": [11.61, 2.39, 1.48], "O68": [6.73, 0.74, 0.7], "O69": [10.63, 11.42, 6.72], "O71": [3.5, 8.66, 7.93], "O72": [2.03, 6.25, 8.87], "O73": [3.07, 10.95, 4.2], "O75": [7.62, 9.39, 9.37], "Ta76": [7.68, 8.62, 11.28], "Ta77": [7.8, 4.51, 2.46], "Ta78": [7.24, 2.48, 0.09], "Ta79": [9.88, 9.99, 2.53], "Ta81": [6.82, 10.1, 7.89], "Ta83": [8.12, 7.47, 6.62], "Ta84": [3.67, 2.63, 2.52], "Ta85": [1.37, 10.31, 4.84], "Ta86": [8.35, 5.73, 10.02], "Ta87": [5.03, -0.01, 4.53], "Ta88": [2.5, 7.13, 3.13], "Ta89": [10.34, 1.51, 0.53], "Ta90": [0.59, 1.14, 2.91], "Ta92": [3.33, 2.54, 6.72], "Ta93": [0.87, 5.17, 5.45], "Ta94": [3.3, 6.88, 7.65], "Ta97": [3.52, 10.69, 7.91], "Ta98": [10.5, 9.51, 7.14], "Ta100": [5.25, 11.1, 1.46], "Ta101": [10.94, 8.51, 10.75], "Ta102": [9.99, 7.14, 3.54], "Ta103": [6.26, 4.73, 7.67], "Au105": [5.46, 6.36, 4.58]}}, {"charge": "−2", "unpaired_electrons": 0, "carriers": "on or beside the defect", "lowest_of_the_charges_tried_at_fermi_levels": "above 2.02 eV and below 2.87 eV", "formation_energy_in_r2scan_ev": 14.17, "correction_included_in_hse06_ev": 0.21, "bonds_of_the_added_Au": "O at 1.93, O at 1.96, O at 2.01, O at 2.04 Å", "other_minima": [{"uncorrected_energy_over_this_in_hse06_ev": 0.26, "unpaired_electrons": 0}], "unpaired_electrons_tried_in_either_method": [0, 2], "starts": {"HSE06": 2, "r²SCAN": 19}, "largest_force_ev_per_angstrom": 0.042, "relaxed_positions_of_atoms_that_moved_over_0.15_angstrom": {"O1": [6.81, 5.79, 2.99], "O4": [6.48, 8.43, 6.59], "O5": [8.51, 11.33, 3.25], "O6": [-0.03, 5.27, 7.45], "O7": [11.01, 5.8, 4.75], "O8": [5.71, 2.37, 9.88], "O9": [7.87, 6.21, 7.91], "O11": [0.53, 3.93, 9.87], "O12": [8.54, 4.44, 0.45], "O13": [8.61, 9.52, 6.48], "O14": [4.35, 3.86, 3.32], "O15": [10.11, 9.03, 3.86], "O16": [6.71, 3.34, 1.64], "O17": [3.57, 2.96, 0.62], "O22": [5.68, 10.65, 3.18], "O25": [1.65, 5.2, 3.98], "O27": [5.27, 10.4, 8.49], "O29": [8.65, 3.41, 3.62], "O30": [6.03, 9.68, 0.41], "O31": [2.75, 3.1, 8.74], "O33": [3.95, 6.57, 5.5], "O34": [8.77, 7.12, 4.65], "O36": [6.91, 1.3, 4.25], "O37": [3.44, 10.12, 1.49], "O38": [1.89, 2.38, 3.39], "O39": [4.29, 0.28, -0.02], "O42": [1.95, 0.68, 1.59], "O43": [-0.19, 3.34, 5.49], "O44": [5.64, 11.02, 6.0], "O49": [10.61, 8.22, 1.64], "O50": [3.99, 6.76, 3.05], "O51": [7.92, 0.21, 7.68], "O52": [9.61, 5.86, 2.39], "O54": [10.91, 9.45, 8.84], "O55": [1.71, 6.69, 6.08], "O56": [0.67, 7.49, 3.35], "O57": [8.88, 1.78, 1.63], "O58": [0.64, 9.97, 0.5], "O59": [6.72, 5.77, 5.84], "O60": [0.67, 10.75, 3.35], "O61": [10.06, 5.26, 9.35], "O63": [4.98, 3.48, 7.17], "O64": [4.74, 1.07, 2.58], "O65": [1.02, 0.66, 5.02], "O66": [9.95, 7.58, 7.05], "O68": [6.8, 0.61, 0.76], "O69": [10.53, 11.36, 6.78], "O70": [6.79, 4.62, 9.34], "O73": [3.25, 11.17, 4.3], "O75": [7.51, 9.39, 9.03], "Ta77": [8.08, 4.68, 2.37], "Ta78": [7.33, 2.32, 0.26], "Ta81": [6.79, 10.13, 7.39], "Ta83": [8.17, 7.45, 6.33], "Ta84": [3.56, 2.57, 2.5], "Ta88": [2.44, 6.93, 4.1], "Ta92": [3.35, 2.55, 6.78], "Ta93": [0.63, 5.0, 5.58], "Ta98": [10.52, 9.43, 7.03], "Ta100": [5.2, 11.0, 1.42], "Ta101": [10.86, 8.57, 10.6], "Ta102": [10.54, 7.14, 3.44], "Ta103": [6.27, 4.83, 7.53], "Au105": [5.44, 6.2, 4.33]}}, {"charge": "−3", "unpaired_electrons": 1, "carriers": "on or beside the defect", "formation_energy_in_r2scan_ev": 16.56, "correction_included_in_hse06_ev": 0.39, "bonds_of_the_added_Au": "O at 1.96, O at 1.98, O at 2.14 Å", "atoms_with_most_spin": [{"atom": "Au105", "spin": 0.63}, {"atom": "O14", "spin": 0.18, "from_the_added_atom_angstrom": 2.1, "bonds": "Ta at 1.79, Au at 2.14 Å"}], "other_minima": [{"uncorrected_energy_over_this_in_hse06_ev": 0.15, "unpaired_electrons": 1}], "unpaired_electrons_tried_in_either_method": [1], "starts": {"HSE06": 2, "r²SCAN": 14}, "largest_force_ev_per_angstrom": 0.018, "relaxed_positions_of_atoms_that_moved_over_0.15_angstrom": {"O1": [6.93, 5.66, 2.95], "O2": [3.88, 0.87, 8.07], "O4": [6.74, 8.41, 6.42], "O5": [8.49, 11.34, 3.2], "O6": [-0.13, 5.27, 7.51], "O7": [10.85, 5.77, 4.78], "O8": [5.64, 2.36, 9.84], "O9": [7.79, 6.14, 8.11], "O11": [0.56, 3.9, 9.9], "O12": [8.68, 4.29, 0.49], "O13": [8.66, 10.14, 6.5], "O14": [4.25, 4.15, 3.02], "O15": [9.95, 9.02, 3.85], "O16": [6.7, 3.4, 1.62], "O17": [3.48, 2.9, 0.54], "O18": [0.12, 7.32, 10.31], "O19": [7.88, 8.84, 1.93], "O21": [2.5, 10.21, 9.57], "O22": [5.69, 10.78, 3.11], "O24": [2.23, 10.84, 6.71], "O25": [1.55, 5.22, 4.02], "O27": [5.28, 10.36, 8.37], "O28": [0.05, 9.52, 5.95], "O29": [8.74, 3.38, 3.76], "O30": [6.08, 9.74, 0.33], "O31": [2.7, 3.1, 8.72], "O33": [3.83, 6.62, 5.35], "O34": [8.66, 7.01, 4.54], "O36": [6.92, 1.34, 4.28], "O37": [3.51, 10.18, 1.5], "O38": [1.91, 2.44, 3.35], "O39": [4.29, 0.28, -0.04], "O40": [1.94, 1.01, 9.9], "O42": [1.99, 0.69, 1.6], "O43": [-0.15, 3.35, 5.54], "O44": [5.71, 11.01, 5.92], "O45": [9.28, 1.44, 5.79], "O48": [9.21, 7.55, 10.24], "O49": [10.6, 8.25, 1.65], "O50": [3.25, 6.9, 2.43], "O51": [7.78, 0.28, 7.85], "O52": [9.66, 5.83, 2.31], "O53": [6.98, 6.95, 10.77], "O54": [10.84, 9.33, 8.8], "O55": [1.54, 6.72, 6.16], "O56": [0.53, 7.54, 3.52], "O57": [8.86, 1.86, 1.67], "O58": [0.66, 9.97, 0.47], "O59": [6.87, 5.39, 6.03], "O60": [0.63, 10.78, 3.33], "O61": [10.12, 5.27, 9.43], "O62": [2.47, 8.8, 4.61], "O63": [4.96, 3.36, 7.29], "O64": [4.72, 1.21, 2.59], "O65": [1.08, 0.71, 4.98], "O66": [9.6, 7.72, 6.93], "O68": [6.8, 0.75, 0.69], "O69": [10.81, 11.42, 6.96], "O70": [6.93, 4.36, 9.54], "O73": [3.25, 11.18, 4.35], "O75": [7.49, 9.32, 8.94], "Ta77": [8.21, 4.55, 2.4], "Ta78": [7.33, 2.55, 0.12], "Ta79": [9.36, 9.89, 2.31], "Ta81": [6.9, 10.19, 7.3], "Ta83": [7.96, 7.02, 6.22], "Ta84": [3.52, 2.64, 2.39], "Ta86": [8.38, 5.77, 9.91], "Ta88": [2.37, 6.95, 4.05], "Ta92": [3.29, 2.57, 6.74], "Ta93": [0.53, 5.09, 5.62], "Ta94": [3.24, 6.79, 7.18], "Ta95": [0.31, 5.66, 9.22], "Ta98": [10.39, 9.51, 6.99], "Ta99": [3.83, 1.96, 9.78], "Ta100": [5.31, 11.11, 1.32], "Ta101": [10.89, 8.57, 10.59], "Ta102": [10.43, 7.15, 3.45], "Ta103": [6.27, 4.68, 7.66], "Au105": [5.04, 6.11, 2.66]}}, {"charge": "−4", "unpaired_electrons": 0, "carriers": "on or beside the defect", "lowest_of_the_charges_tried_at_fermi_levels": "above 2.87 eV", "formation_energy_in_r2scan_ev": 18.54, "correction_included_in_hse06_ev": 0.85, "bonds_of_the_added_Au": "O at 1.98, O at 1.99 Å", "unpaired_electrons_tried_in_either_method": [0, 2], "starts": {"HSE06": 1, "r²SCAN": 18}, "largest_force_ev_per_angstrom": 0.028, "relaxed_positions_of_atoms_that_moved_over_0.15_angstrom": {"O1": [6.94, 5.85, 2.78], "O4": [6.74, 8.41, 6.41], "O5": [8.49, 11.35, 3.19], "O6": [-0.09, 5.25, 7.5], "O7": [10.91, 5.76, 4.79], "O8": [5.63, 2.39, 9.84], "O9": [7.82, 6.13, 8.08], "O11": [0.56, 3.9, 9.9], "O12": [8.66, 4.34, 0.49], "O13": [8.65, 10.16, 6.47], "O14": [4.25, 3.94, 3.21], "O15": [9.95, 9.01, 3.86], "O16": [6.7, 3.43, 1.62], "O17": [3.5, 2.94, 0.57], "O21": [2.49, 10.23, 9.55], "O22": [5.71, 10.72, 3.11], "O24": [2.25, 10.85, 6.69], "O25": [1.62, 5.24, 4.0], "O27": [5.29, 10.38, 8.39], "O28": [0.04, 9.54, 5.98], "O29": [8.62, 3.41, 3.75], "O30": [6.1, 9.78, 0.32], "O31": [2.71, 3.11, 8.72], "O33": [3.87, 6.64, 5.38], "O34": [8.69, 6.97, 4.54], "O36": [6.91, 1.3, 4.28], "O37": [3.52, 10.19, 1.49], "O38": [1.86, 2.39, 3.38], "O39": [4.29, 0.3, -0.05], "O40": [1.94, 1.03, 9.91], "O42": [1.96, 0.66, 1.59], "O43": [-0.12, 3.36, 5.53], "O44": [5.68, 10.98, 5.93], "O48": [9.21, 7.55, 10.26], "O49": [10.62, 8.27, 1.65], "O50": [3.2, 7.12, 2.35], "O51": [7.78, 0.29, 7.83], "O52": [9.73, 5.81, 2.33], "O54": [10.82, 9.35, 8.8], "O55": [1.57, 6.71, 6.19], "O56": [0.57, 7.54, 3.52], "O57": [8.86, 1.87, 1.66], "O58": [0.67, 9.97, 0.46], "O59": [6.86, 5.4, 6.01], "O60": [0.63, 10.75, 3.34], "O61": [10.12, 5.28, 9.4], "O62": [2.47, 8.78, 4.67], "O63": [4.97, 3.36, 7.27], "O64": [4.74, 1.13, 2.57], "O65": [1.02, 0.66, 5.0], "O66": [9.59, 7.75, 6.93], "O68": [6.8, 0.77, 0.69], "O69": [10.78, 11.45, 6.98], "O70": [6.94, 4.37, 9.52], "O73": [3.23, 11.16, 4.32], "O75": [7.52, 9.33, 8.93], "Ta76": [7.54, 8.78, 10.75], "Ta77": [8.17, 4.65, 2.39], "Ta78": [7.32, 2.58, 0.13], "Ta79": [9.36, 9.88, 2.31], "Ta81": [6.9, 10.19, 7.29], "Ta83": [7.97, 7.02, 6.21], "Ta84": [3.51, 2.58, 2.45], "Ta86": [8.39, 5.78, 9.89], "Ta88": [2.47, 6.96, 4.01], "Ta92": [3.31, 2.55, 6.75], "Ta93": [0.61, 5.09, 5.6], "Ta94": [3.26, 6.82, 7.19], "Ta95": [0.33, 5.66, 9.21], "Ta98": [10.38, 9.53, 6.99], "Ta100": [5.31, 11.14, 1.33], "Ta101": [10.89, 8.58, 10.59], "Ta102": [10.49, 7.14, 3.45], "Ta103": [6.27, 4.68, 7.65], "Au105": [5.11, 6.57, 2.52]}}]}